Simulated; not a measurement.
{"formula": "RbAgCoCl4", "space_group": "P2_1/m", "property": "refractive index and optical absorption", "method": {"name": "r²SCAN+U+rVV10 by independent particles, moved to HSE06's gap, without excitons, local fields, phonons or spin–orbit coupling", "program": "dft", "known_error": "We have no test on magnets, and in our tests on 54 other crystals with direct gaps over 1.2 eV, it missed the refractive index measured below the gap by 3% on average."}, "notes": ["In a magnet one shift for all transitions is crude, and those within an ion's own shell, which colour many such crystals, are missing.", "The onsets share the error of HSE06's gap. In our tests on 44 magnetic insulators of 3d metals, HSE06 missed the measured gap, mostly an edge of absorption, by 0.7 eV on average, and was usually too wide.", "Coordinates of k are in the reciprocal axes of the conventional cell.", "The remaining notes are on the crystal's structure and ground state.", "In our tests on five chlorides and bromides, the gap in r²SCAN with a U was up to 1.5 eV too narrow.", "r²SCAN+U+rVV10 can choose the wrong magnetic order, or give one to a crystal that really has none."], "structure": {"cell": {"a": 6.139, "b": 6.967, "c": 8.864, "beta": 107.78}, "sites": [["Rb", "2e", 0.241, 0.25, 0.4308], ["Ag", "2e", 0.32, 0.25, 0.9691], ["Co", "2e", 0.704, 0.25, 0.8196], ["Cl", "2e", 0.8488, 0.25, 0.6138], ["Cl", "2e", 0.9654, 0.25, 0.0616], ["Cl", "4f", 0.4526, -0.0014, 0.7817]], "relaxed_in": "r²SCAN+U+rVV10 (U = 2.3 eV on Co)", "starting_structure": "a calculated one from the Alexandria database"}, "values": {"refractive_index_at_long_wavelengths": 1.75, "electronic_permittivity": 3.06, "refractive_index_at_589_nm": 1.78, "refractive_index_at_589_nm_by_polarisation": {"along b": 1.76, "at 53° from a": 1.77, "at 36° from c": 1.81}, "birefringence_at_long_wavelengths": 0.044, "birefringence_at_589_nm": 0.048, "abbe_number": 36, "onset_of_direct_absorption_at_1_per_μm_eV": 4.37, "onset_above_band_gap_eV": 0.13, "onset_of_direct_absorption_at_10_per_μm_eV": 4.7, "direct_absorption_at_589_nm_per_μm": 0, "efficiency_of_an_ideal_solar_cell_0.5_μm_thick_by_direct_absorption_percent": 0.0}, "ground_state": {"method": "r²SCAN+U+rVV10", "program": "dft", "energy_above_hull_meV_per_atom": 39, "magnetic_order": "antiferromagnetic"}, "notes_on_the_results": {"notes": ["Every transition is moved up by 1.25 eV, which makes the least direct gap 4.27 eV, as in HSE06. The band gap in HSE06 is 4.25 eV, and without phonons nothing is absorbed between the two.", "The transition across r²SCAN+U+rVV10's least direct gap, at the zone-boundary point k = (0.5, 0, −0.5), is forbidden or nearly so: its Kane energy 2|p|²/m is under 0.01 eV. No transition at that point up to 3.0 eV higher has a mean Kane energy of 1 eV.", "The polarisations' onsets lie close together: their spread, from where one reaches 1 per μm to where all do, is 0.07 eV.", "Up to 11 eV, the mean ε₂, smoothed by 0.1 eV, has a peak of 0.76 at 4.7 eV."]}, "run_times": {"this_property": ["HSE06 single point with band energies (14 atoms, 18 k-points, bands at 8 k-points, spin-polarised): 87 s on 16 vCPUs (Intel Xeon).", "r²SCAN+U+rVV10 single point with independent-particle optics (14 atoms, 120 k-points, 60-point k-mesh for the optics, 149 bands, k·p interpolation between the k-points, spin-polarised): 2.4 min on 16 vCPUs (Intel Xeon).", "r²SCAN+U+rVV10 single point with independent-particle optics (14 atoms, 120 k-points, 1 k-point for the optics, 39 empty bands, spin-polarised): 47 s on 16 vCPUs (AMD EPYC).", "Together these used 74 vCPU-minutes."]}}